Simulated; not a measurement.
{"formula": "Ca2Rh3Ir3B4", "space_group": "P2/m", "property": "optical response and colour of a metal", "method": {"name": "r²SCAN", "program": "dft", "known_error": "In our tests on 21 metals, its reflectance near 633 nm missed the measured one by 4 percentage points in the median, but by 19 to 28 in copper, TiN and AuAl₂, and in an earlier test by 38 in VN."}, "notes": ["The spectrum is that of independent particles, without local fields or spin–orbit coupling. The free electrons' damping isn't calculated, but taken as 0.1 eV. The transitions between bands are smeared by 0.1 eV, and their lifetimes, which would smooth peaks and dips, are left out.", "A reflectance is a flat surface's at normal incidence, and the colour is that of its mirror reflection in daylight. They and ε are means over polarisations. The film is free-standing and has that mean ε, and the sunlight is AM1.5G. The sphere is far smaller than the wavelength, and a value for a range is a mean over photon energy.", "The lowest plasmon is taken as the first energy at which ε₁ rises through zero with an ε₂ under 2, or under 5 if that zero is sharp. The strongest peak of energy loss can lie far higher. Over 8 eV ε₁ often grazes zero, so the plasmon can be many eV wide, and another zero could have counted. Its energy hasn't been tested against measurement."], "values": {"unscreened_plasma_energy_of_free_electrons_eV": 3.96, "least_unscreened_plasma_energy_over_polarisations_eV": 3.73, "polarisation_of_plasmon_and_onset": "in the direction in which the crystal conducts best", "lowest_plasmon_eV": 12.28, "interband_onset_eV": null, "reflectance_percent": {"450 nm": 41, "550 nm": 48, "633 nm": 44, "650 nm": 44}, "permittivity_at_633_nm": {"ε1": 6.8, "ε2": 15}, "interband_ε2": {"0.5 eV": 31, "0.75 eV": 27, "1 eV": 24, "1.25 eV": 18, "1.5 eV": 15, "2 eV": 15, "3 eV": 12, "5 eV": 8.0}, "colour_CIELAB": {"L*": 74, "a*": -4, "b*": 5, "C*": 7}, "sunlight_absorbed_by_an_opaque_piece_percent": 50, "daylight_through_a_10_nm_film_percent": 27, "width_of_hyperbolic_range_eV": 0.0, "absorption_of_a_small_sphere_in_water_um2_per_um3": {"400 to 700 nm": 15, "700 to 1350 nm": 7.2}, "mean_interband_ε2_from_800_to_2500_nm": 22}, "structure": {"cell": {"a": 5.574, "b": 2.919, "c": 9.686, "beta": 90.13}, "sites": [["Ca", "2m", 0.2505, 0, 0.2502], ["Rh", "1b", 0, 0.5, 0], ["Rh", "1e", 0.5, 0.5, 0], ["Rh", "1f", 0, 0.5, 0.5], ["Ir", "1h", 0.5, 0.5, 0.5], ["Ir", "2n", 0.2491, 0.5, 0.7507], ["B", "2m", 0.2495, 0, 0.9164], ["B", "2m", 0.2508, 0, 0.5842]], "relaxed_in": "r²SCAN", "starting_structure": "a calculated one, made by putting other elements into a structure from the Materials Project or the Crystallography Open Database and relaxing it with the learned potential PET-OMat"}, "ground_state": {"method": "r²SCAN", "program": "dft", "energy_above_hull_meV_per_atom": 11, "magnetic_order": "none"}, "notes_on_the_results": {"notes": ["The free electrons' plasma energy is 3.96 eV (4.3 along b, 3.8 at 8° from c and 3.7 nearly perpendicular to the bc plane). The plasmon is given for light polarised in the direction in which the crystal conducts best. That polarisation's ε₁ first rises through zero at 1.24 eV, but with an ε₂ of 9.3 that is too damped to count as a plasmon. The lowest zero that is sharp, or has little loss, is the plasmon at 12.28 eV.", "For light polarised in the direction in which the crystal conducts best, the ε₂ of the transitions between bands is already over 1 at 0.3 eV, the lowest energy that is looked at, so no onset is given. A clear window, in which it stays under 1 just above the plasmon, is looked for only where the plasmon lies under 5 eV.", "At 633 nm, depending on the polarisation, the reflectance runs from 43 to 46%, a contrast of 4 points by the unrounded values.", "The absorption of a small sphere of it in water has no strong, clear peak between 0.5 and 5 eV, but rises to 51 μm² per μm³ by 5 eV. The sphere's plasmon needs ε₁ near −3.5 and a small ε₂.", "From 7.32 eV to 8 eV, the highest that is looked at, ε₁ is negative for one polarisation and positive for another, and that is the widest of several such stretches. But to count as hyperbolic it has to be larger in size than ε₂ in both, and no such range is 0.05 eV wide. Within that stretch it comes nearest at 7.99 eV, where ε is −1.8 + 7.1i along b and 0.97 + 4.7i at 11° from a."]}, "run_times": {"this_property": ["r²SCAN single point with independent-particle optics (12 atoms, 396 k-points, 198-point k-mesh for the optics, 158 bands, k·p interpolation between the k-points): 48 s on 16 vCPUs (AMD EPYC)."]}}